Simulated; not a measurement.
{"fragment": "Ru(dmbd)(CO)3", "formula": "RuC9H10O3", "abbreviations": {"dmbd": "2,3-dimethylbutadiene, C6H10"}, "face": "Ru(10-15)", "about": "Part of a network of reactions for the thermal atomic layer deposition of Ru on itself. The slab was cut from the crystal at rev-vdW-DF2's lattice (a = 2.711, c = 4.276 Å), and is 7.2 Å thick, with its lowest 50% of atoms held. It has narrow (0001) terraces, between steps of both close-packed sorts. In rev-vdW-DF2's tests of this slab with Cl, CO and an adatom, a finer k-mesh than the energies' moved an energy of adsorption by up to 0.01 eV (0.6%), a wider cell (where the site was the same) by 0.01 eV (0.6%), and more held layers by 0.13 eV (7.0%), where the percentages are of those energies' mean size.", "method": "Plane-wave PAW DFT. rev-vdW-DF2 made the structures and vibrations, from starts that learned potentials proposed, and r²SCAN+rVV10, optB88-vdW and RPBE are single points on those structures. optB88-vdW is close kin to rev-vdW-DF2, so their agreement shows little, and RPBE has no dispersion, so it binds large fragments too weakly. A star marks what is adsorbed. Each fragment is alone in its cell on a clean face, where a film that grows is crowded and rough. Energies are electronic, with no zero-point energy unless they say so. The slab is Ru100, with its lowest 50 atoms held, in a cell of 1.69 nm² by 25 Å, with a dipole correction. Its k-mesh is 2×2 shifted for structures and 2×2 shifted for energies, which are extrapolated from a Gaussian smearing of 0.2 eV. Each energy had a search for lower electronic states. rev-vdW-DF2's also tested for a magnet, and the other methods have spin only where it found one. Free molecules and solids were relaxed in rev-vdW-DF2 too, in cells and meshes of their own, and each method has one cutoff for them and the slab. Atoms count as bonded within 1.22 times the sum of their covalent radii plus 0.1 Å, and hollows of different stacking aren't told apart. Wavenumbers are with the slab held still, so by the reduced mass the stretch of a bond to one of its atoms is too low, by up to about half where that atom is much the lighter.", "search": "The learned potential PET-MAD relaxed 112 starts, which were made by bringing the free molecule down onto the face, and as that could put its centre on the slab, 72 more that were docked. It then tried 96 changes to the lowest. Another learned potential relaxed 144 more starts. DFT relaxed 5 of the proposed structures. Its state came from none of those searches' starts, but from a second search or a saddle's descent.", "known_errors": ["Against 9 binding energies of H, O and small molecules on Ru, Rh and Ir, derived from measurements, the mean absolute error was 0.33 eV (29% of the mean size) in rev-vdW-DF2, 0.49 (43%) in r²SCAN+rVV10, 0.33 (29%) in optB88-vdW and 0.29 (25%) in RPBE. In rev-vdW-DF2, all of them were too strong. RPBE's error is mostly that of NH₃ and two alkanes, which it binds too weakly or not at all. In rev-vdW-DF2, 7 differences between them of over 0.2 eV (0.61 on average) were 25% off, and 100% had the right sign. So rev-vdW-DF2 missed our pass mark (0.2 eV and 25%, with differences under 50% off and 85% right in sign). Trends between faces are barely tested. No measured case had a halogen, a precursor or a large ligand, or was on Mo or a compound.", "In all 26 whole reactions that were checked against tabulated enthalpies (of metal halides, carbonyls and RuO₄), all four methods put the way from the gaseous precursor to the film too far uphill, by a mean 1.6 to 1.9 eV a molecule (47% to 57% of the mean size). Their spread doesn't show this error, and how it's shared among the steps is unknown.", "A random 75 early fragments were searched again, about three times as hard and from another seed. In rev-vdW-DF2 that found a state over 0.1 eV lower (3% of a mean formation energy) in 6 of them, by at most 0.8 eV. The larger ones among them had had about 50 to 65 starts on PET-MAD, where later ones have 112."], "first_starts_that_became_something_else_on_PET-MAD": {"Ru(dmbd)(CO)2* + CO*": 17, "Ru(dmbd)(CO)* + 2 CO*": 1}, "adsorption_energy_eV": {"reaction": "Ru(dmbd)(CO)3(g) → Ru(dmbd)(CO)3*", "rev-vdW-DF2": -4.85, "r²SCAN+rVV10": -5.6, "optB88-vdW": -4.67, "RPBE": -1.89, "range": "3.71 eV, 87% of their mean size (0.93 eV without RPBE)", "signs": "agree"}, "formation_energy_eV": {"reaction": "Ru(solid) + 9 CH4(g) + 3 H2O(g) → Ru(dmbd)(CO)3* + 16 H2(g)", "rev-vdW-DF2": 6.35, "r²SCAN+rVV10": 7.05, "optB88-vdW": 6.19, "RPBE": 10.31, "range": "4.12 eV, 55% of their mean size (0.86 eV without RPBE)", "signs": "agree"}, "desorption": {"about": "Whole, by detailed balance with an ideal gas, assuming that every collision sticks with no barrier, on 15 sites a nm². It may react sooner. The adsorbate's atoms vibrate harmonically on a rigid slab, with imaginary modes and those under 50 cm⁻¹ raised to that, which understates the entropy of what is loosely bound.", "°C": [200, 300, 400], "rev-vdW-DF2_zero_point_change_on_adsorbing_eV": -0.09, "free_energy_of_adsorption_at_10_Pa_eV": {"rev-vdW-DF2": [-3.36, -3.03, -2.71], "r²SCAN+rVV10": [-4.1, -3.78, -3.46], "optB88-vdW": [-3.18, -2.86, -2.54], "RPBE": [-0.39, -0.07, 0.25]}, "log10_rate_constant_per_s": {"rev-vdW-DF2": [-32.1, -23.0, -16.7], "r²SCAN+rVV10": [-40.0, -29.6, -22.3], "optB88-vdW": [-30.2, -21.5, -15.4], "RPBE": [-0.5, 3.0, 5.5], "range": [39.5, 32.6, 27.8], "range_without_RPBE": [9.8, 8.1, 6.9]}}, "in_rev-vdW-DF2": {"bonded": "Ru to 5 Ru; C to 2 Ru (×2); C to 1 Ru (×2); O to 1 Ru (×2)", "bonds_to_the_slab_Å": {"Ru1–Ru(s)": [2.68, 2.77, 2.78, 2.79, 2.93], "C2–Ru(s)": [2.24, 2.29], "C5–Ru(s)": [2.19], "C18–Ru(s)": [2.03], "O19–Ru(s)": [2.34], "C22–Ru(s)": [2.09, 2.36], "O23–Ru(s)": [2.25]}, "own_bonds_Å": {"C2–C5": 1.46, "C5–C6": 1.51, "C5–C10": 1.44, "Ru1–C11": 2.23, "C10–C11": 1.44, "C10–C14": 1.51, "Ru1–C18": 2.05, "C18–O19": 1.22, "Ru1–C20": 1.9, "C20–O21": 1.16, "Ru1–C22": 2.02, "C22–O23": 1.23}, "bader_charge_e": -1.15, "bader_charges_e": {"Ru1": 0.52, "C2": -0.26, "C5": -0.09, "C6": 0.02, "C10": -0.04, "C11": -0.12, "C14": 0.01, "C18": 0.56, "O19": -1.11, "C20": 0.89, "O21": -1.13, "C22": 0.48, "O23": -1.11}, "work_function_eV": {"clean": 4.87, "with_it": 4.55}, "d_band_centre_of_the_bonded_atoms_when_clean_eV": -1.43, "largest_move_of_a_slab_atom_Å": 0.16, "wavenumbers_cm-1": "49 57 84 90 95 104 134 138 146 154 162 196 210 215 232 265 298 310 323 344 357 374 395 407 426 431 443 464 471 486 505 528 576 679 710 773 879 944 954 975 982 990 1015 1026 1168 1192 1281 1346 1353 1360 1380 1411 1416 1439 1445 1460 1484 1536 1925 2653 2894 2913 2949 2988 3006 3007 3040 3047 3078", "poses_and_their_eV_above_it_on_the_structures_mesh": [["Ru to 5 Ru; C to 2 Ru (×2); C to 1 Ru (×2); O to 1 Ru (×2)", 0.0], ["Ru to 3 Ru; C to 3 Ru (×2); O to 1 Ru (×2); C to 2 Ru; O to 2 Ru", 0.77], ["Ru to 3 Ru; C to 3 Ru (×2); O to 1 Ru (×3); C to 1 Ru", 0.84], ["Ru to 3 Ru; C to 2 Ru (×2); H to 1 Ru; O to 1 Ru (×2); C to 1 Ru", 0.9], ["Ru to 3 Ru; C to 3 Ru; O to 1 Ru (×3); C to 2 Ru; C to 1 Ru", 1.18]], "structure_Å": "Ru1 0.00 0.00 0.87; C2 3.33 -1.71 1.74; H3 4.29 -2.28 1.92; H4 2.47 -2.26 2.11; C5 3.48 -0.30 2.08; C6 4.87 0.24 2.35; H7 5.10 0.18 3.43; H8 5.63 -0.36 1.81; H9 5.00 1.28 2.03; C10 2.34 0.46 2.51; C11 1.06 -0.14 2.83; H12 1.06 -1.20 3.06; H13 0.48 0.45 3.55; C14 2.55 1.88 2.96; H15 3.20 2.47 2.29; H16 3.04 1.86 3.95; H17 1.60 2.41 3.08; C18 -0.12 2.04 1.08; O19 -0.61 3.02 1.62; C20 -1.55 -0.28 1.92; O21 -2.38 -0.40 2.73; C22 0.31 -1.97 0.57; O23 0.32 -3.03 1.21; Ru(s) -0.58 1.03 -1.53; Ru(s) 0.74 -1.42 -1.40; Ru(s) -1.92 -1.27 -0.70; Ru(s) 1.50 2.09 -0.14; Ru(s) 2.78 -0.32 0.00; Ru(s) 4.09 -2.72 -0.11; Ru(s) 0.14 4.42 -0.10; Ru(s) -0.58 -3.73 -0.72"}, "run_times": ["a search for a fragment's poses with the learned potential PET-MAD (123 atoms): 3,363 s on 16 vCPUs (Intel Xeon).", "relaxations with a learned potential, and not DFT (123 atoms): 51 s on one shared H100.", "rev-vdW-DF2 relaxation of a slab, 6 runs (100 to 123 atoms): 60 to 1,971 s each on 16 vCPUs (AMD EPYC, Intel Xeon).", "rev-vdW-DF2 single point on a slab, with a search for lower electronic states, 3 runs (100 to 123 atoms): 44 to 742 s each on 16 vCPUs (AMD EPYC).", "r²SCAN+rVV10 single point on a slab, with a search for lower electronic states, 2 runs (100 to 123 atoms): 226 to 624 s each on 16 vCPUs (AMD EPYC, Intel Xeon).", "optB88-vdW single point on a slab, with a search for lower electronic states, 2 runs (100 to 123 atoms): 54 to 92 s each on 16 vCPUs (AMD EPYC).", "RPBE single point on a slab, with a search for lower electronic states, 2 runs (100 to 123 atoms): 59 to 126 s each on 16 vCPUs (Intel Xeon).", "rev-vdW-DF2 force constants of an adsorbate by finite differences in the DFT code, 4 runs (123 atoms): 1,193 to 5,454 s each on 16 vCPUs (AMD EPYC, Intel Xeon)."]}